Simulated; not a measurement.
{"formula": "ZnMn2O4", "space_group": "I4_1/a", "property": "Bader charges", "method": {"name": "r²SCAN+U (U = 1.7 eV on Mn), with Bader's analysis of the density", "program": "our DFT code", "known_error": "In our tests on over 100 crystals, our DFT code's and VASP's mean charges of an element differed by 0.01 e in the median, and by about 0.3 e at most, in perchlorates, where our DFT code's match a calculation with all the electrons."}, "notes": ["A Bader charge is not an oxidation state: in a salt it's usually smaller, and in an alloy it also counts how the atoms share the space.", "Our own script averages the atoms' charges, and gives any maximum of the density on a bond between two like atoms of a non-metal or metalloid to those atoms.", "The remaining notes are on the crystal's structure and ground state.", "A real form can lie above another if it is made at high pressure or temperature. DFT can also misrank two forms, as r²SCAN puts rutile above anatase, and hcp Co above bcc.", "In our tests on oxides, the gap in r²SCAN with a U missed measured ones by 0.5 eV on average, and was about as often too wide as too narrow.", "r²SCAN+U can choose the wrong magnetic order, or give one to a crystal that really has none."], "values": {"mean_charges_e": {"Zn": 1.35, "Mn": 1.82, "O": -1.25}, "mean_basin_volumes_Å3": {"Zn": 10.8, "Mn": 7.8, "O": 12.2}}, "structure": {"origin_choice": 2, "cell": {"a": 6.097, "c": 8.07}, "sites": [["Zn", "4a", 0, 0.25, 0.125], ["Mn", "8d", 0, 0, 0.5], ["O", "16f", 0.025, 0.0162, 0.7359]], "relaxed_in": "r²SCAN+U (U = 1.7 eV on Mn)", "starting_structure": "a calculated one from the Materials Project"}, "ground_state": {"method": "r²SCAN+U", "program": "our DFT code", "energy_above_hull_meV_per_atom": 19, "magnetic_order": "antiferromagnetic"}, "notes_on_the_results": {"notes": ["The remaining notes are on the crystal's structure and ground state.", "The crystal lies 19 meV per atom above another structure of this formula, a measured one (COD 9012842) in space group I4_1/amd."]}, "run_times": {"this_property": ["Our DFT code, r²SCAN+U single point with Bader charges (14 atoms, 288 k-points, spin-polarised): 28 s on 16 vCPUs (AMD EPYC)."]}}